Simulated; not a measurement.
{"formula": "V2Rh3Ir3", "space_group": "Amm2", "property": "surface energy and work function", "of": {"face": "(0 0 1)", "terminations": ["2 Ir, with VIr at 0.79 Å beneath it as cut", "2 Rh, with VRh at 0.77 Å beneath it as cut"]}, "method": {"name": "r²SCAN on a slab", "program": "dft", "known_error": "In our r²SCAN tests, work functions were 0.2 eV too low on average and up to 0.7 (37 faces of 16 crystals), and five elements' mean surface energies within 21% of measurement; compounds' are untested."}, "notes": ["The surface stress is rough: in our test on one face of a metal, it went from 0.8 to 1.9 N/m with the mesh and the thickness.", "The cut breaks 34.4 Rh–Ir (2.66 to 2.72 Å), 8.6 V–Ir (2.69 Å) and 8.6 V–Rh (2.71 Å) bonds per nm², for the two new faces together.", "The slab's two sides differ, so its energy and stress are their means, and any pair of numbers is in the order of the terminations.", "The slab is bare and stoichiometric. A learned potential (PET-OMat) chose its cut and starting positions, from which r²SCAN relaxed it, with its middle held. A reconstruction may have been missed, and no other thickness was tried.", "The values leave out spin–orbit coupling."], "values": {"mean_surface_energy_J_per_m2": 2.8, "work_function_eV": [5.2, 4.83], "mean_tensile_surface_stress_averaged_over_directions_N_per_m": 2.1, "outer_atoms_move_out_from_slab_middle_A": [{"Ir": -0.12}, {"Rh": -0.1}]}, "structure": {"cell": {"a": 4.304, "b": 5.401, "c": 9.356}, "sites": [["V", "2a", 0, 0, 0], ["V", "2b", 0.5, 0, 0.3335], ["Rh", "2a", 0, 0, 0.4997], ["Rh", "4e", 0.5, 0.2494, 0.0821], ["Ir", "2b", 0.5, 0, 0.8342], ["Ir", "4d", 0, 0.2483, 0.2497]], "relaxed_in": "r²SCAN", "starting_structure": "a calculated one from the Open Quantum Materials Database", "slab": {"atoms": 24, "thickness_A": 14.0, "surface_cell": {"a": 4.3, "b": 5.4, "gamma": 90.0}}}, "ground_state": {"method": "r²SCAN", "program": "dft", "energy_above_hull_meV_per_atom": 0, "magnetic_order": "none"}, "run_times": {"this_property": ["The learned potential PET-OMat, first guess at the structure, which DFT may not use (8 atoms): 5 s on 4 vCPUs (AMD EPYC).", "The learned potential PET-OMat, screening and relaxations of candidate slabs, 3 runs (at most 112 atoms): from 44 s (1 face) to 2.3 min (12 faces) on 16 vCPUs, summing to 4.0 min.", "r²SCAN relaxation in a fixed cell, 3 runs (24 atoms, cell with vacuum): from 28 s (63 k-points, 6 steps) to 41 s (63 k-points, 5 steps) on 16 vCPUs, summing to 1.7 min.", "r²SCAN single point, 6 runs: from 14 s (8 atoms, 1,600 k-points) to 61 s (24 atoms, 130 k-points, cell with vacuum) on 16 vCPUs, summing to 2.8 min.", "Together these used 2.3 vCPU-hours.", "These runs were for 3 cuts of its faces together."]}}